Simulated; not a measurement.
{"formula": "ZnO", "space_group": "P6_3mc", "property": "point defect", "of": {"defect": "Pm on Zn's site"}, "method": {"name": "r²SCAN supercell at one k-point, searched from several starting structures in PBEsol, corrected for its size, and set against HSE06's band edges, with the energies of the states that are stable or nearly so from a larger supercell of 140 atoms, with the 4f electrons of Pm held in the core, as many as Pm³⁺ has", "program": "VASP 6.6.1, with our DFT code for the band edges and the permittivity, and pydefect 0.10.1 for the correction", "known_error": "This sort of defect wasn't checked systematically, but donors' levels deeper than 0.1 eV were 0.4 eV from measured ones on average, and anion vacancies' 0.6 eV; any level at which the 4f shell of Pm gains or loses an electron is missing, and so is any charge that needs one; formation energies were 0.5 eV off for Schottky and Frenkel pairs, nearly all in halides, and a like calculation of neutral oxygen vacancies was 0.8 eV off; those tests had no larger supercell."}, "notes": ["Charges from +1 to −1 were calculated, in a supercell of 72 atoms whose images lie 9.7 Å apart. There, at one mean-value k-point, away from Γ, VASP relaxed eight defect structures with PBEsol, and then, with r²SCAN, the best at each charge that the defect held. A relaxation stops, often at its first step in the second functional, once it is predicted to gain under 4 meV more in the first or 8 meV in the second, and that gain is counted. One that runs out of steps may have up to 50 meV left. The size correction (after Kumagai and Oba) uses a static permittivity of 8.8 to 9.7 by axis.", "The 4f electrons of Pm are held in the core, so any band edge, level or trapping that they would bring is left out.", "A DX centre isn't ruled out, since the search has missed that deep state of charge −1 in other such donors. Only the nearest neighbours are listed, so longer bonds may be left out. HSE06 often makes so wide a gap too narrow, by a few tenths of an eV or, in the widest, by over 2 eV, so levels may lie further from one edge or both than is given, and one just inside the true gap may be missed. The edges' error also passes into the formation energies of charged states, and of those with a shallow or localised carrier.", "The remaining notes are on the crystal's structure and ground state.", "The gap of an oxide of Zn, Cd, In or tetravalent Sn in r²SCAN is often half the real one."], "structure": {"cell": {"a": 3.235, "c": 5.212}, "sites": [["Zn", "2b", "1/3", "2/3", 0], ["O", "2b", "1/3", "2/3", 0.3795]], "relaxed_in": "r²SCAN", "starting_structure": "a measured one from the Crystallography Open Database"}, "values": {"host_band_gap_eV": 2.53, "stable_charges": [1, 0], "further_charges_may_be_stable": true, "transition_levels": [{"charges": "+1/0", "above_valence_band_eV": 2.49, "below_conduction_band_eV": 0.03, "kind": "shallow donor"}], "formation_energy_with_fermi_level_at_valence_band_top_eV": {"+1": -1.41, "0": 1.09}, "formation_energy_with_fermi_level_in_mid_gap_eV": -0.14, "growth_for_these_energies": {"favours_the_defect": "most", "chemical_potentials_from_elements_at_0_K_eV": {"Pm": -4.28, "Zn": 0.0}, "in_equilibrium_with": ["elemental Zn", "solid Pm₂O₃ from the Materials Project"]}}, "ground_state": {"method": "r²SCAN", "program": "our DFT code", "energy_above_hull_meV_per_atom": 0, "magnetic_order": "none"}, "notes_on_the_results": {"notes": ["Aligned by the mean electrostatic potential, HSE06's valence-band top lies 0.92 eV below r²SCAN's, and its conduction-band bottom 0.38 eV above r²SCAN's, whose gap is 1.23 eV with the supercell's settings. Unless it is said below, a deep level stays put while those edges move, so its depth changes by that edge's shift.", "With r²SCAN, VASP also relaxed the states that are stable or nearly so in a larger supercell, of 140 atoms whose images lie 12.4 Å apart, and corrected them likewise. That changed their energies by −0.10 eV at +1. The results include those changes, while the structures and any other state's energy are the first cell's. Counting from the valence-band top, the first cell alone gave (+1/0) shallow, about 0.034 eV from the conduction-band bottom by a hydrogen-like model.", "The level (+1/0) is shallow: no deeper state of its electron was found by a search that began in PBEsol, and a hydrogen-like model with a calculated band mass of 0.2 free-electron masses binds it by roughly 0.034 eV.", "At a charge of +1, it has 4 O at 2.19 to 2.22 Å, where Zn had 4 O at 1.97 Å.", "O₂ is taken as no richer than at 1000 K and 1 bar, and all else is at 0 K. With the Fermi level less than 1.41 eV above the valence-band top its energy is below zero, so it would form until it had pushed the Fermi level back."]}, "run_times": {"this_property": ["Our DFT code, r²SCAN single point (4 atoms, 245 k-points): 4 s on 4 vCPUs (Intel Xeon Platinum 8488C).", "Our DFT code, HSE06 single point with band energies (4 atoms, 405 k-points, bands at 1 k-point): 16 s on 16 vCPUs (AMD EPYC).", "Our DFT code, r²SCAN single point with band energies (4 atoms, 486 k-points, bands at 4 k-points): 6 s on 4 vCPUs (Intel Xeon Platinum 8488C).", "Our DFT code, r²SCAN DFPT Γ-point phonons, permittivity and Born charges with their ground state (4 atoms, 600 k-points, 600-point k-mesh for the density and further k-points of its own for the field's response): 44 s on 4 vCPUs (Intel Xeon).", "pydefect, finite-size charge corrections, 8 runs: 2 s each on 4 vCPUs (Intel Xeon), summing to 16 s.", "Its runs, timed or not, include those on the perfect crystal, and any on an element, but not those behind its hull of competing phases."]}}